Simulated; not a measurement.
{"formula": "Ti2MoTe6", "space_group": "C2/m", "property": "magnetic ground state among collinear orders", "method": {"name": "r²SCAN+rVV10", "program": "dft", "known_error": "On metals with no moment on V to Ni or in an f shell in our tests, it told rightly whether a magnet has a net moment or is an antiferromagnet in 4 of 7, gave moments to 7 of 18 that have no magnetic order, and made weak magnets' moments several times too large. Its competing phases and elements may have used any of our builds. Put on one zero, their energies agreed within 0.13 meV per atom in nine of ten, but about one magnetic run in fifty ended in another state."}, "notes": ["The moments are spins alone, and a site's is that within a sphere whose radius is about 0.4 of its atom's shortest bond.", "The values with spin–orbit coupling rest on a further run, with no atom moved and the spins started along c. All the others leave it out.", "r²SCAN+rVV10 can give a metal moments that are too large, or that the real one lacks, and can choose the wrong order."], "caution": "Some of these results are doubtful; see the notes after them.", "values": {"magnetic_order": "antiferromagnetic", "kind_of_order_is_decided_in_this_method": true, "net_moment_μB_per_formula_unit": 0.0, "site_moments_μB": {"Mo": [1.61, -1.61]}, "with_spin_orbit": {"sizes_of_spin_moments_μB": {"Mo": 1.61}}, "without_it_on_the_same_k_points": {"sizes_of_spin_moments_μB": {"Mo": 1.6}}, "list_of_orders": [{"order": "the ground state's order (spins opposed in all of the Mo–Mo pairs at 3.69 Å and none at 8.18 Å)", "energy_meV_per_magnetic_atom": -77}, {"order": "spins opposed in all of the Mo–Mo pairs at 3.69 Å and all at 8.18 Å", "energy_meV_per_magnetic_atom": -76}, {"order": "spins opposed in all of the Mo–Mo pairs at 3.69 Å and half at 8.18 Å", "energy_meV_per_magnetic_atom": -67}, {"order": "spins opposed in half of the Mo–Mo pairs at 3.69 Å and none at 8.18 Å", "energy_meV_per_magnetic_atom": -21}, {"order": "parallel spins (1.2 μB on Mo)", "energy_meV_per_magnetic_atom": 0}]}, "structure": {"cell": {"a": 17.606, "b": 3.722, "c": 8.179, "beta": 111.22}, "sites": [["Ti", "4i", 0.3386, 0, 0.6759], ["Mo", "2a", 0, 0, 0], ["Te", "4i", 0.1674, 0, 0.0817], ["Te", "4i", 0.1681, 0, 0.5794], ["Te", "4i", 0.4984, 0, 0.2519]], "relaxed_in": "r²SCAN+rVV10", "starting_structure": "a calculated one from the Alexandria database"}, "ground_state": {"method": "r²SCAN+rVV10", "program": "dft", "energy_above_hull_meV_per_atom": 65}, "notes_on_the_results": {"notes": ["By their coarse meshes of k-points, the list's energies can be several meV off.", "Spins are opposed in all of the Mo–Mo pairs at 3.72 Å. The spins form alternating (110) layers, 3.6 Å apart.", "This is the lowest state found from ten collinear starts. The list's distances and energies, per Mo, are from rougher runs with fewer k-points, on the structure relaxed from parallel spins. With the two compared states relaxed and with the full k-points, this state lies 81 meV per Mo below parallel spins. The list leaves out further states, from −16.1 up.", "In its magnetic order, a distortion strains the crystal by up to 0.4%, which is averaged out in the structure that is given."]}}